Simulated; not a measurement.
{"formula": "TiRhSi", "space_group": "Pnma", "property": "Bader charges", "method": {"name": "r²SCAN, with Bader's analysis of the density", "program": "our DFT code", "known_error": "In our tests on over 100 crystals, our DFT code's and VASP's mean charges of an element differed by 0.01 e in the median, and by about 0.3 e at most, in perchlorates, where our DFT code's match a calculation with all the electrons."}, "notes": ["A Bader charge is not an oxidation state: in a salt it's usually smaller, and in an alloy it also counts how the atoms share the space.", "Our own script averages the atoms' charges, and gives any maximum of the density on a bond between two like atoms of a non-metal or metalloid to those atoms.", "Electrons between the atoms, as in an electride, count as an atom's unless the density has a maximum there."], "caution": "The crystal's structure or ground state is in some doubt; see the notes after the results.", "structure": {"cell": {"a": 6.258, "b": 3.804, "c": 7.222}, "sites": [["Ti", "4c", 0.0238, 0.25, 0.1839], ["Rh", "4c", 0.1515, 0.25, 0.5648], ["Si", "4c", 0.269, 0.25, 0.8797]], "relaxed_in": "r²SCAN", "starting_structure": "a calculated one from the Materials Project"}, "values": {"mean_charges_e": {"Ti": 1.47, "Rh": -1.36, "Si": -0.11}, "mean_basin_volumes_Å3": {"Ti": 10.1, "Rh": 18.8, "Si": 14.0}}, "ground_state": {"method": "r²SCAN", "program": "our DFT code", "energy_above_hull_meV_per_atom": 0, "magnetic_order": "none"}, "notes_on_the_results": {"notes": ["The remaining notes are on the crystal's structure and ground state.", "Learned potentials relaxed some other structures of this formula and put them higher, and DFT didn't calculate them, so one may still be lower."]}, "run_times": {"this_property": ["Our DFT code, r²SCAN single point with Bader charges (12 atoms, 540 k-points): 22 s on 16 vCPUs (AMD EPYC)."]}}